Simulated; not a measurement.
{"formula": "Ca2NiF6", "space_group": "P4_2/mnm", "property": "relaxed structure and formation energy", "method": {"name": "r²SCAN+U (U = 2.4 eV on Ni)", "program": "dft", "known_error": "On oxides and halides with a U in our tests, it missed measured formation enthalpies by 0.03 eV per atom and volumes by 1% on average. Its competing phases and elements may have used any of our builds. Put on one zero, their energies agreed within 0.13 meV per atom in nine of ten, but about one magnetic run in fifty ended in another state."}, "notes": ["The hull is built from a list of measured and predicted phases of these elements, in the same method. Most of those were relaxed by a learned potential and then loosely by DFT, which in a few left the potential's cell as it was.", "The energies of the metals with a U, and of O₂, F₂ and Cl₂, each have a shift that is fitted to measured formation enthalpies.", "In our tests on fluorides of Cr and Co, the method favoured the metal's higher valence by about 0.2 eV per metal atom, which bears on the energy above the hull.", "A label such as F1 counts that element's sites, in the structure's order.", "The formation energy is relative to fcc Ca, Ni's fitted energy and F₂'s fitted energy.", "Our list of phases has no other structure of this formula, so none was compared.", "In our tests on five chlorides and bromides, the gap in r²SCAN with a U was up to 1.5 eV too narrow. We have tested no fluoride, whose gap may be several eV too narrow.", "r²SCAN+U can choose the wrong magnetic order, or give one to a crystal that really has none."], "caution": "Some of these results are doubtful; see the notes after them.", "structure": {"cell": {"a": 5.008, "c": 10.138}, "sites": [["Ca", "4e", 0, 0, 0.334], ["Ni", "2a", 0, 0, 0], ["F", "4f", 0.2859, 0.2859, 0], ["F", "8j", 0.3141, 0.3141, 0.3476]], "relaxed_in": "r²SCAN+U (U = 2.4 eV on Ni)", "before_relaxation": {"source": "a calculated one from the Alexandria database", "space_group": "P4_2/mnm", "cell": {"a": 5.065, "c": 10.231}, "sites": [["Ca", "4e", 0, 0, 0.3339], ["Ni", "2a", 0, 0, 0], ["F", "4f", 0.286, 0.286, 0], ["F", "8j", 0.3138, 0.3138, 0.3472]]}}, "values": {"formation_energy_eV_per_atom": -3.538, "energy_above_hull_meV_per_atom": 71, "band_gap_eV": 5.45, "gap_is_direct": false, "least_direct_gap_eV": 5.47, "density_g_per_cm3": 3.3, "volume_Å3_per_atom": 14.12, "magnetic_order": "ferromagnetic", "kind_of_order_is_decided_in_this_method": false, "net_moment_μB_per_formula_unit": 2.0, "dimensions_of_bonding": 3, "is_polar": false, "nearest_neighbours_Å": {"Ni–F": 2.02, "Ca–F": 2.23}, "neighbours": {"Ca": "6 F (2 at 2.23 and 4 at 2.26 Å) [CaF₆ octahedron, angles 71 to 102°]", "Ni": "6 F (2 at 2.02 and 4 at 2.03 Å) [NiF₆ octahedron, angles 81 to 99°]", "F1": "1 Ni at 2.02 Å and 2 Ca at 2.26 Å", "F2": "1 Ni at 2.03 Å and 2 Ca at 2.23 and 2.26 Å"}, "shortest_distances_of_other_pairs_Å": {"Ca–Ca": 3.37, "Ca–Ni": 3.39}, "lowest_mixture_of_other_formulas": [{"formula": "CaF2", "space_group": "Fm-3m", "share_of_atoms": 0.667, "formation_energy_eV_per_atom": -4.259, "structure_is_from": "the Materials Project"}, {"formula": "NiF2", "space_group": "P4_2/mnm", "share_of_atoms": 0.333, "formation_energy_eV_per_atom": -2.309, "structure_is_from": "the Materials Project"}], "energy_above_that_mixture_meV_per_atom": 71}, "notes_on_the_results": {"notes": ["A learned potential took the relaxation's first steps, and DFT finished it. Its relaxation looked for no distortion of lower symmetry, except any that an order of spins or orbitals brings. A separate calculation of its harmonic phonons, in the same method, gave an imaginary mode. That may mean that the crystal would distort at 0 K, but in a metal or a magnet it can also be only an error of that calculation. These values are for the structure as given.", "Another state ties with parallel spins, which are shown by convention.", "The lowest orders that were compared lie within 1 meV per magnetic atom of each other, so in this method the crystal would order only below about 10 K, if at all, unless other pairs of spins couple more strongly.", "Through its 6 F, Ca shares edges with 1 Ca and 1 Ni, and corners with 4 Ca (Ca–F–Ca 122°) and 4 Ni. Through its 6 F, Ni shares edges with 2 Ca, and corners with 8 Ca.", "The relaxed crystal is itself among the listed phases, one from Alexandria.", "The magnetic order is undecided, since the lowest states are too close to rank with confidence.", "The gap depends on the order: in r²SCAN+U and on the same k-points, another state, with opposed spins and no net moment, has a gap that is 0.07 eV wider.", "Occupations of the d shells' natural orbitals, out of 1 for each spin, with U = 2.4 eV on Ni: Ni, majority 1.00 × 5 and minority 1.00 × 3, 0.10, 0.09.", "The band gap is indirect, from M to Γ. Both edges of the gap belong to the minority spin. The least direct gap within one spin lies at M."]}, "run_times": {"relaxation_and_ground_state": ["The learned potential PET-OMat, first guess at the structure, which DFT may not use (18 atoms): 11 s on 4 vCPUs (AMD EPYC).", "r²SCAN+U single point, 6 runs (18 atoms): from 9 s (75 k-points, light settings) to 26 s (144 k-points, spin-polarised) on 4 vCPUs (AMD EPYC), summing to 1.8 min.", "r²SCAN+U single point, 5 runs (spin-polarised): from 12 s (36 atoms, 32 k-points, light settings) to 38 s (36 atoms, 72 k-points) on 16 vCPUs (AMD EPYC), summing to 1.8 min.", "r²SCAN+U relaxation (18 atoms, 75 k-points, spin-polarised, 4 steps): 12 s on 16 vCPUs (AMD EPYC).", "r²SCAN+U single point with band energies, 2 runs (18 atoms, 144 k-points, spin-polarised): 10 s (bands at 6 k-points) and 17 s (bands at 43 k-points) on 16 vCPUs (AMD EPYC).", "Together these used 47 vCPU-minutes."]}}